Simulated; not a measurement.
{"formula": "FrNaPbF6", "space_group": "P312", "property": "spin–orbit splittings at the band edges", "method": {"name": "r²SCAN with spin–orbit coupling", "program": "dft", "known_error": "In our tests on 11 semiconductors with no atom heavier than tellurium, r²SCAN's split-off energies were typically 5% under the measured ones (in Carrier and Wei, arXiv:cond-mat/0403409), while its gaps are usually too narrow, and its spin splittings have had only one test against measurement (Sakano et al., arXiv:1205.3005)."}, "notes": ["The bands, and so the gap, were made self-consistent with spin–orbit coupling, with no atom moved.", "Coordinates of k are in the reciprocal axes of the conventional cell.", "The remaining notes are on the crystal's structure and ground state.", "Nearly all the compounds of Fr from which the hull is built are copies of like elements' compounds, so a missing competing phase is likelier than usual.", "The gap of a halide in r²SCAN is typically 25 to 35% too narrow, by our tests.", "With spin–orbit coupling a gap in r²SCAN is usually too narrow, so it needn't be nearer the real one than the gap without."], "structure": {"cell": {"a": 5.938, "c": 6.505}, "sites": [["Fr", "1a", 0, 0, 0], ["Na", "1d", "1/3", "2/3", 0.5], ["Pb", "1f", "2/3", "1/3", 0.5], ["F", "6l", 0.3981, 0.0285, 0.6815]], "relaxed_in": "r²SCAN", "starting_structure": "a guess, made by putting other elements into another crystal's structure, with its cell estimated from like compounds, by learned potentials and a fit to DFT's volumes"}, "values": {"r²SCAN_gap_without_the_coupling_eV": 4.35, "r²SCAN_gap_with_the_coupling_eV": 4.09, "valence_top_at": "near k = (0.33, 0.33, 0.34)", "conduction_bottom_at": "Γ", "valence_spin_splitting_meV": 29, "conduction_spin_splitting_meV": 0, "conduction_spin_splitting_coefficient_α_eV_Å": "under 0.05"}, "ground_state": {"method": "r²SCAN", "program": "dft", "energy_above_hull_meV_per_atom": 23, "magnetic_order": "none"}, "notes_on_the_results": {"notes": ["Without the coupling, neither edge is a threefold level that lies clear of the other bands, so no split-off energy is given.", "Spins at the valence edge: the band's two branches lie 29 meV apart, with their spins along [0 0 1]. The edge is a valley away from the k-points at which time reversal makes them meet, so it has no linear coefficient. Of such points the band comes nearest to the edge at L, 68 meV lower, near which its branches part by 2αk, with α of 0.22 eV Å roughly along [0 2 3] and next to nothing across it.", "Spins at the conduction edge: the band's two branches lie within 1 meV of each other. Near Γ they have no splitting that is linear in k, or one with a coefficient under 0.05 eV Å."]}, "run_times": {"this_property": ["r²SCAN+SOC single point with band energies (9 atoms, 4×4×4 k-mesh, with a search for the band edges over many further k-points): 71 s on 16 vCPUs (Intel Xeon)."]}}